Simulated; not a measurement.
{"formula": "BaGe3", "space_group": "P6_3/mmc", "property": "surface energy and work function", "of": {"face": "(1 0 -1 0)", "termination": "Ba, with Ge at 0.49 Å beneath it as cut"}, "method": {"name": "r²SCAN on a slab", "program": "dft", "known_error": "In our r²SCAN tests, work functions were 0.2 eV too low on average and up to 0.7 (37 faces of 16 crystals), and five elements' mean surface energies within 21% of measurement; compounds' are untested."}, "notes": ["The surface stress is rough: in our test on one face of a metal, it went from 0.8 to 1.9 N/m with the mesh and the thickness.", "The cut breaks 22.8 Ba–Ge (3.46 to 3.56 Å) bonds per nm², for the two new faces together.", "The slab is bare and stoichiometric. A learned potential (PET-OMat) chose its cut and starting positions, from which r²SCAN relaxed it. A reconstruction may have been missed, and no other thickness was tried."], "caution": "Some of these results are doubtful; see the notes after them.", "structure": {"cell": {"a": 6.849, "c": 5.131}, "sites": [["Ba", "2c", "1/3", "2/3", 0.25], ["Ge", "6h", 0.8746, 0.7492, 0.25]], "relaxed_in": "r²SCAN", "starting_structure": "a calculated one from the Materials Project", "slab": {"atoms": 24, "thickness_A": 17.8, "surface_cell": {"a": 5.13, "b": 6.85, "gamma": 90.0}}}, "values": {"surface_energy_J_per_m2": 0.52, "work_function_eV": 2.11, "tensile_surface_stress_averaged_over_directions_N_per_m": 1.0, "outer_atoms_move_out_from_slab_middle_A": {"Ba": -0.17}}, "ground_state": {"method": "r²SCAN", "program": "dft", "energy_above_hull_meV_per_atom": 83, "magnetic_order": "none"}, "notes_on_the_results": {"notes": ["The final run leaves forces of up to 0.26 eV/Å, so the slab isn't fully relaxed.", "The remaining notes are on the crystal's structure and ground state.", "Learned potentials relaxed some other structures of this formula and put them higher, and DFT didn't calculate them, so one may still be lower."]}, "run_times": {"this_property": ["The learned potential PET-OMat, first guess at the structure, which DFT may not use (8 atoms): 9 s on 4 vCPUs (AMD EPYC).", "The learned potential PET-OMat, screening and relaxations of candidate slabs, 3 runs (at most 112 atoms): from 22 s (1 face) to 4.5 min (12 faces) on 16 vCPUs (AMD EPYC), summing to 5.3 min.", "r²SCAN relaxation in a fixed cell, 3 runs (24 atoms, cell with vacuum): from 23 s to 43 s (both of those: 36 k-points, 7 steps) on 16 vCPUs (AMD EPYC), summing to 1.7 min.", "r²SCAN single point, 3 runs (24 atoms, cell with vacuum): from 17 s (64 k-points) to 36 s (88 k-points) on 16 vCPUs (AMD EPYC), summing to 84 s.", "r²SCAN single point, 3 runs (8 atoms): from 18 s (832 k-points) to 67 s (1,088 k-points) on 4 vCPUs (AMD EPYC), summing to 2.3 min.", "Together these used 2.4 vCPU-hours.", "These runs were for 3 cuts of its faces together."]}}